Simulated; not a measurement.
{"formula": "ZrRuB4", "space_group": "Cmmm", "property": "electric field gradients and quadrupole couplings", "method": {"name": "r²SCAN", "program": "dft", "known_error": "In our tests on 74 crystals, 83 quadrupole couplings of various elements lay typically 10% from the measured ones, and within 25% four times in five, though small ones can be far off."}, "notes": ["The gradients are for atoms at rest. Vzz is the tensor's principal value of largest size. A coupling is the size of eQVzz/h, for the isotope's tabulated quadrupole moment Q (Stone, IAEA, INDC(NDS)-0833, 2021). A site's number counts its element's sites in the structure's order."], "caution": "Some of these results are doubtful; see the notes after them.", "values": {"sites": {"Zr": {"Vzz_1e21_V_per_m2": 1.91, "asymmetry": 0.39, "isotope": "91Zr", "quadrupole_coupling_size_MHz": 8.12, "highest_NQR_line_MHz": 2.37}, "Ru": {"Vzz_1e21_V_per_m2": 0.7, "asymmetry": 0.12, "isotope": "101Ru", "quadrupole_coupling_size_MHz": 7.79, "highest_NQR_line_MHz": 2.33}, "B1": {"Vzz_1e21_V_per_m2": -0.76, "asymmetry": 0.54, "Vzz_axis": "along a (towards a neighbouring B)", "isotope": "11B", "quadrupole_coupling_size_MHz": 0.741, "highest_NQR_line_MHz": 0.388}, "B2": {"Vzz_1e21_V_per_m2": 0.9, "asymmetry": 0.19, "Vzz_axis": "along c", "isotope": "11B", "quadrupole_coupling_size_MHz": 0.888, "highest_NQR_line_MHz": 0.446}, "B3": {"Vzz_1e21_V_per_m2": -0.99, "asymmetry": 0.06, "Vzz_axis": "at 21° to its shortest bond (to B)", "isotope": "11B", "quadrupole_coupling_size_MHz": 0.97, "highest_NQR_line_MHz": 0.485}}}, "structure": {"cell": {"a": 7.235, "b": 9.196, "c": 3.43}, "sites": [["Zr", "4i", 0, 0.2006, 0], ["Ru", "4g", 0.3106, 0, 0], ["B", "4h", 0.1181, 0, 0.5], ["B", "4j", 0, 0.4062, 0.5], ["B", "8q", 0.2217, 0.3391, 0.5]], "relaxed_in": "r²SCAN", "starting_structure": "a calculated one, made by putting other elements into a structure from the Materials Project or the Crystallography Open Database and relaxing it with the learned potential PET-OMat"}, "ground_state": {"method": "r²SCAN", "program": "dft", "energy_above_hull_meV_per_atom": 30, "magnetic_order": "none"}, "notes_on_the_results": {"notes": ["By Löwdin's projections, B1's p orbital along the axis of Vzz holds 0.88 electrons, and the two across it 0.85 each on average; B2's p orbital along the axis of Vzz holds 0.86 electrons, and the two across it 0.88 each on average; B3's p orbital along the axis of Vzz holds 0.91 electrons, and the two across it 0.85 each on average. These counts move charge from anions to cations, so they compare only between sites with like neighbours, and to about 0.03 electron. In our tests an imbalance of under 0.2 electron followed the gradient poorly.", "At Zr and Ru, a coarser mesh of k-points may change the gradient by up to a quarter, or by 0.04 × 10²¹ V/m² where it is small."]}, "run_times": {"this_property": ["r²SCAN single point with electric field gradients (12 atoms, 1,620 k-points): 10 s on 16 vCPUs (AMD EPYC).", "r²SCAN single point with electric field gradients (12 atoms, 784 k-points): 18 s on 4 vCPUs (AMD EPYC).", "r²SCAN single point (12 atoms, 784 k-points): 26 s on 4 vCPUs (AMD EPYC).", "Together these used 5.6 vCPU-minutes."]}}